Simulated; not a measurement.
{"formula": "CoPt5", "space_group": "P-62m", "property": "a calculation that gave no result", "of": {"calculation": "small strains"}, "method": {"name": "small strains, for the crystal as relaxed in r²SCAN", "program": "The DFT code for the ground state"}, "notes": ["The remaining notes are on the crystal's structure and ground state.", "r²SCAN puts the magnetic metals Cr, Fe and Co too low in energy beside many of their compounds, so one that has been made can seem unstable, most of all where that element is among its competing phases.", "r²SCAN can give a metal moments that are too large, or that the real one lacks, and can choose the wrong order."], "caution": "The crystal's structure or ground state is in some doubt; see the notes after the results.", "structure": {"cell": {"a": 4.748, "c": 4.57}, "sites": [["Co", "1a", 0, 0, 0], ["Pt", "2c", "1/3", "2/3", 0], ["Pt", "3g", 0.3299, 0, 0.5]], "relaxed_in": "r²SCAN", "starting_structure": "a calculated one from the Alexandria database"}, "ground_state": {"method": "r²SCAN", "program": "dft", "energy_above_hull_meV_per_atom": 103, "magnetic_order": "antiferromagnetic"}, "notes_on_the_results": {"notes": ["A strained cell's electrons did not reach self-consistency.", "The remaining notes are on the crystal's structure and ground state.", "Another structure of this formula, one from Alexandria in space group P4/mmm, lies 71 meV per atom below the crystal."]}, "run_times": {"this_calculation": ["r²SCAN relaxation in a fixed cell for the elastic constants, 5 runs (24 atoms, 784 k-points, spin-polarised): from 11 min to 26 min (both of those: 4 steps) on 16 vCPUs (Intel Xeon), summing to 1.7 h.", "r²SCAN relaxation in a fixed cell for the elastic constants, 2 runs (24 atoms, 784 k-points, spin-polarised, 6 steps): 10 to 16 min each on 16 vCPUs (Intel Xeon).", "r²SCAN relaxation in a fixed cell for the elastic constants, with its SCF unconverged, 4 runs (24 atoms, 784 k-points, spin-polarised): from 56 min to 2.6 h (1 step) on 32 vCPUs (Intel Xeon), summing to 6.0 h.", "Together these used 225 vCPU-hours."]}}